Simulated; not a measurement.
{"formula": "Sr3Al3Si2", "space_group": "Cmcm", "property": "plasma frequency and Fermi velocity", "method": {"name": "r²SCAN", "program": "The DFT code and BoltzTraP2 26.3.1", "known_error": "In our tests on 28 metals, its plasma frequencies missed the measured ones by 13% in the median and were mostly too high, most of all in the magnets Fe and FeSn, at 1.7 and 2.6 times the measured."}, "notes": ["BoltzTraP2 interpolated the bands from 258 irreducible k-points. The sums over the Fermi surface are at 300 K, without spin–orbit coupling. The plasma frequency is Drude's, unscreened. All electrons are taken to have one mean free path λ, which isn't calculated. Correlations that make electrons heavier are left out."], "values": {"plasma_frequency_eV": 2.34, "rms_fermi_velocity_1e5_m_per_s": 3.87, "resistivity_times_mean_free_path_1e-16_ohm_m2": 40.2, "lowest_plasma_frequency_eV": 1.16, "highest_plasma_frequency_eV": 3.33, "resistivity_times_mean_free_path_along_best_axis_1e-16_ohm_m2": 21.3, "resistivity_times_mean_free_path_along_worst_axis_1e-16_ohm_m2": 99.7}, "structure": {"cell": {"a": 4.216, "b": 12.285, "c": 16.567}, "sites": [["Sr", "4c", 0, 0.0357, 0.25], ["Sr", "8f", 0, 0.3402, 0.0936], ["Al", "4c", 0, 0.7545, 0.25], ["Al", "8f", 0, 0.0677, 0.0567], ["Si", "8f", 0, 0.3638, 0.6196]], "relaxed_in": "r²SCAN", "starting_structure": "a calculated one from the Alexandria database"}, "ground_state": {"method": "r²SCAN", "program": "dft", "energy_above_hull_meV_per_atom": 45, "magnetic_order": "none"}, "notes_on_the_results": {"notes": ["The plasma frequency is 3.33 eV along a, 1.98 along b and 1.16 along c, with a root mean square of 2.34. On their own k-mesh, these sums have 0.37 states per eV and atom at the Fermi level.", "The resistivity times λ is 21.3 × 10⁻¹⁶ Ω m² along a, 56.5 along b and 99.7 along c, with a harmonic mean of 40.2."]}, "run_times": {"this_property": ["r²SCAN single point with band energies, 5 runs (16 atoms, 120 k-points): from 11 s (bands at 50 k-points) to 26 s (bands at 320 k-points) on 16 vCPUs (AMD EPYC), summing to 95 s.", "BoltzTraP2, band interpolation and Boltzmann transport, 3 runs (16 atoms, 7 bands): from 3 s (50 irreducible k-points) to 3 s (258 irreducible k-points) on 4 vCPUs (AMD EPYC), summing to 9 s.", "Together these used 26 vCPU-minutes."]}}